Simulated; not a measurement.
{"formula": "Nb2VSb", "space_group": "Ama2", "property": "Bader charges", "method": {"name": "r²SCAN, with Bader's analysis of the density", "program": "our DFT code", "known_error": "In our tests on over 100 crystals, our DFT code's and VASP's mean charges of an element differed by 0.01 e in the median, and by about 0.3 e at most, in perchlorates, where our DFT code's match a calculation with all the electrons."}, "notes": ["Sites are numbered by element in the order of the structure's list, and are given only where an element's atoms differ by 0.05 e or more.", "A Bader charge is not an oxidation state: in a salt it's usually smaller, and in an alloy it also counts how the atoms share the space.", "Our own script averages the atoms' charges, and gives any maximum of the density on a bond between two like atoms of a non-metal or metalloid to those atoms.", "Electrons between the atoms, as in an electride, count as an atom's unless the density has a maximum there.", "The values leave out spin–orbit coupling."], "caution": "The crystal's structure or ground state is in some doubt; see the notes after the results.", "values": {"mean_charges_e": {"Nb": 0.33, "V": 0.52, "Sb": -1.19}, "charges_of_unlike_sites_e": {"Nb1": 0.38, "Nb2": 0.29}, "mean_basin_volumes_Å3": {"Nb": 16.6, "V": 12.8, "Sb": 23.1}}, "structure": {"cell": {"a": 5.205, "b": 7.274, "c": 7.311}, "sites": [["Nb", "4a", 0, 0, 0], ["Nb", "4b", 0.25, 0.1236, 0.3702], ["V", "4b", 0.25, 0.3714, 0.1196], ["Sb", "4b", 0.25, 0.2413, 0.7458]], "relaxed_in": "r²SCAN", "starting_structure": "a calculated one from the Open Quantum Materials Database"}, "ground_state": {"method": "r²SCAN", "program": "our DFT code", "energy_above_hull_meV_per_atom": 46, "magnetic_order": "antiferromagnetic", "kind_of_order_is_decided_in_this_method": false}, "notes_on_the_results": {"notes": ["The remaining notes are on the crystal's structure and ground state.", "The magnetic order is undecided, since the lowest states are too close to rank with confidence. Only some starts reach its moments, and DFT often gives such a metal moments that the real one lacks, so this one's may not be real."]}, "run_times": {"this_property": ["Our DFT code, r²SCAN single point with Bader charges (8 atoms, 640 k-points, spin-polarised): 1.7 min on 16 vCPUs (AMD EPYC)."]}}